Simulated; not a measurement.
{"formula": "La2Zn4Ga3Sn", "space_group": "P-4m2", "property": "Mössbauer parameters", "of": {"nucleus": "119Sn"}, "method": {"name": "r²SCAN", "program": "dft", "known_error": "In our tests its isomer shifts missed 27 measured ones by 0.12 mm/s on average, and its splittings were typically a quarter off, and too large for tin(II)."}, "notes": ["The parameters are for atoms at rest. Velocities are for the γ ray of 23.87 keV. The splitting has the sign of eQVzz, for the excited level's tabulated quadrupole moment Q of −132 mb (Stone, IAEA, INDC(NDS)-0833, 2021).", "The isomer shift is against CaSnO₃ or SnO₂, from the density at the nucleus by a straight line that is fitted to the measured shifts of 27 sites. How well it ranks similar crystals hasn't been tested.", "Spin–orbit coupling is left out, which can move the gradients at and beside Sn. In our tests it moved some heavy elements' by next to nothing, and Bi's in Bi₂Se₃ by over half."], "structure": {"cell": {"a": 4.376, "c": 10.653}, "sites": [["La", "2g", 0, 0.5, 0.2386], ["Zn", "1a", 0, 0, 0], ["Zn", "1b", 0.5, 0.5, 0], ["Zn", "2g", 0, 0.5, 0.6455], ["Ga", "1c", 0.5, 0.5, 0.5], ["Ga", "2g", 0, 0.5, 0.8739], ["Sn", "1d", 0, 0, 0.5]], "relaxed_in": "r²SCAN", "starting_structure": "a calculated one from the Alexandria database"}, "values": {"sites": {"Sn": {"isomer_shift_mm_per_s": 1.93, "quadrupole_splitting_mm_per_s": 1.18, "Vzz_1e21_V_per_m2": -14.2, "asymmetry": 0, "Vzz_axis": "along c"}}}, "ground_state": {"method": "r²SCAN", "program": "dft", "energy_above_hull_meV_per_atom": 21, "magnetic_order": "none"}, "notes_on_the_results": {"notes": ["By Löwdin's projections, Sn's valence shell holds 1.45 s and 3.13 p electrons, of which the p orbital along the axis of Vzz holds 1.20 electrons, and the two across it 0.96 each on average. These counts move charge from anions to cations, so they compare only between sites with like neighbours, and to about 0.03 electron. In our tests such counts followed large changes of a gradient, but not always those of about 10%. In a few test crystals an s electron was worth about +3.6 mm/s of shift, and a p electron −0.4."]}, "run_times": {"this_property": ["r²SCAN single point with electric field gradients, 2 runs (10 atoms): 13 s (968 k-points) and 19 s (1,960 k-points) on 16 vCPUs (AMD EPYC).", "r²SCAN single point (10 atoms, 432 k-points): 36 s on 4 vCPUs (AMD EPYC).", "Together these used 11 vCPU-minutes."]}}